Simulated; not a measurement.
{"material": "amorphous Al₂SiO₅", "defect": "interstitial O", "method": "These results are calculated by density functional theory, in the hybrid HSE06 unless a key names another functional. The film is modelled by 6 periodic cells, with no surface, which were chosen from 8 for a low energy, a wide gap and few dangling bonds. First the learned potential PET-MAD-S 1.6 quenched them from the melt at about 70 K/ps, with springs to keep hot anions from pairing. r²SCAN then aged each by keeping whichever of over 100 local disturbances lowered it, and r²SCAN+rVV10 relaxed it to zero stress. Plain r²SCAN then relaxed its atoms once more. Each site is a random hollow of a cell. The film only relaxes about the defect, and isn't melted or annealed with it. The search can move the defect by a bond or more, and to another place at each charge. Our plane-wave PAW DFT code relaxed each charge at fixed volume and spin, first in r²SCAN (500 eV) from distorted starts and from the neighbouring charges' structures, and then in HSE06 (450 eV) from the best of those, at the k-point (¼, ¼, ¼), with Γ too for the band edges. Spin–orbit coupling and zero-point motion are left out. Charged cells have Kumagai and Oba's correction, and vertical levels that of Gake et al., both in our own code, with the film's dielectric constants from perturbation theory in r²SCAN, at Γ in one to three of its cells.", "known_error": "In our tests, mostly on vacancies, H and main-group guests in oxides and nitrides, a site's thermodynamic level in HSE06 moved by 0.05 eV in VASP at the same structures (root mean square), by 0.2 in a cell four times as large, and by 0.2 with 60% more starts, which moved a mean of six sites by 0.1. Most hardly moved, and a few by 1 eV or more. Those starts moved HSE06's vertical levels by 0.4 eV, and formation energies in both HSE06 and r²SCAN by 0.2, apart from two sites in Si₃N₄. Where we compared them, HSE06's gaps of such cells lay from about 1.5 eV under measured ones (SiO₂ and AlN) to about 1 over (Nb₂O₅), so whether a level near an edge is in a real film's gap isn't settled.", "check_against_measurements": "In HSE06, eleven vertical levels in amorphous oxides were 0.9 eV from measured absorption, photoemission and detrapping energies (root mean square), which misses our bar of 0.6, though an absorption also has the attraction that these leave out. The error in a change was 1.2 eV, against 2.1 for predicting none. HSE06's thermodynamic levels in two silicate glasses failed against redox potentials in melts: under 80% of pairs were in order, and changes were worse than predicting none. A melt compensates each charge and these cells don't, and the errors follow the defect's charge, by about 1 eV for each unit.", "warnings": ["Some of these results are doubtful; see the notes after them."], "definitions": "A level is the Fermi level at which two relaxed charges are equal in energy, whatever barrier lies between them. A vertical level keeps the atoms of its first charge, and has no attraction between electron and hole. Each method's edges are its own highest filled and lowest empty levels of the same cell with nothing added. They can be tail states, and they and the film's own traps can lie on the miscoordinated atoms that a fast quench leaves. U is the level at which a charge gains an electron less that at which it loses one. It is given only at sites where every carrier is on or beside the defect, so its mean needn't be the difference of the mean levels. A carrier counts as spread if under about half of it lies in a sphere of 15 atoms' volume. So small a cell can't hold a shallow, hydrogen-like state. A state with no unpaired electron is spin-restricted. Each method has its own state of each charge, which is the lowest that it found, except that one with a spread carrier has to be 0.7 eV lower to count, and one with a carrier trapped elsewhere 0.5 eV. Charges that weren't tried can be lower, as the film itself can trap further carriers. A bond is any contact within 0.45 Å of the covalent radii's sum that no third atom bridges at over 80°. Formation energies have the Fermi level at the method's own valence edge, and exchange atoms with O₂ molecules. They leave out what the glass itself gained, where undoing the defect shows a gain. An atom's spin or share is that in its Voronoi cell.", "charges_tried": ["+1", "0", "−1", "−2"], "site": "1 of 6", "place_angstrom": [3.3, 11.11, 1.55], "the_host_cells_atoms_by_number_of_bonds_in_r2scan": {"Al": {"4": 12, "5": 13, "6": 3}, "O": {"2": 24, "3": 45, "4": 1}, "Si": {"4": 14}}, "structure_before_relaxing_made_from_the_r2scan_host": {"lattice_angstrom": [[10.888, -0.079, 0.118], [-0.082, 11.377, -0.015], [0.118, -0.008, 10.495]], "positions_angstrom": {"Al1": [5.5, 3.49, 6.56], "Al2": [3.25, 6.73, 4.83], "Al3": [6.66, 0.63, 7.4], "Al4": [4.6, 1.28, 4.13], "Al5": [5.58, 9.27, 8.54], "Al6": [2.95, 8.2, 7.09], "Al7": [7.07, 10.8, 4.66], "Al8": [3.41, 3.93, 8.96], "Al9": [7.32, 7.3, 9.79], "Al10": [5.55, 6.61, 2.05], "Al11": [2.22, 10.09, 4.27], "Al12": [3.29, 8.35, 0.02], "Al13": [9.61, 1.82, 4.29], "Al14": [3.8, 2.05, 1.01], "Al15": [4.62, 9.95, 5.51], "Al16": [9.02, 7.96, 2.28], "Al17": [9.33, 3.24, 0.22], "Al18": [4.74, 3.98, 3.48], "Al19": [0.73, 3.46, 8.5], "Al20": [0.29, 7.69, 0.63], "Al21": [0.45, 5.85, 3.08], "Al22": [9.62, 0.6, 8.81], "Al23": [5.57, 4.76, 10.39], "Al24": [9.42, -0.14, 6.18], "Al25": [1.47, 1.46, 10.24], "Al26": [2.8, 3.67, 5.83], "Al27": [2.96, 6.21, 1.85], "Al28": [4.69, -0.07, 9.98], "O29": [5.91, 11.35, 5.91], "O30": [1.87, 6.25, 0.49], "O31": [9.1, 10.78, 9.96], "O32": [1.72, 8.86, 0.59], "O33": [4.51, 9.3, 7.14], "O34": [0.99, 4.33, 2.47], "O35": [4.35, 5.15, 2.04], "O36": [3.22, 8.73, 5.03], "O37": [10.42, 9.11, 1.55], "O38": [6.43, 4.31, 2.99], "O39": [10.54, 5.6, 7.31], "O40": [1.7, 6.98, 6.1], "O41": [3.65, 11.17, 4.59], "O42": [5.31, 0.79, 0.88], "O43": [8.51, 4.02, 7.63], "O44": [0.67, 11.32, 0.34], "O45": [1.83, 0.62, 6.98], "O46": [5.75, 11.18, 8.64], "O47": [1.2, 3.31, 6.74], "O48": [8.55, 3.14, 4.03], "O49": [3.86, 3.46, 7.25], "O50": [7.46, 1.96, 1.91], "O51": [10.23, 4.3, 9.44], "O52": [8.65, 0.37, 4.58], "O53": [5.95, 7.41, 8.39], "O54": [0.13, 1.73, 8.78], "O55": [10.65, 5.82, 4.75], "O56": [7.1, 9.13, 9.48], "O57": [8.29, 8.26, 0.65], "O58": [6.04, 5.1, 6.8], "O59": [0.31, 7.16, 9.46], "O60": [4.07, 7.54, 1.37], "O61": [4.59, 5.35, 8.96], "O62": [3.29, 0.87, 10.16], "O63": [10.76, 2.5, 0.82], "O64": [1.71, 10.34, 2.67], "O65": [2.11, 6.65, 3.3], "O66": [5.18, 2.76, 5.01], "O67": [10.33, 6.69, 2.04], "O68": [6.23, 6.29, 0.43], "O69": [0.82, 10.29, 5.3], "O70": [8.49, 6.39, 8.93], "O71": [5.0, 6.9, 3.96], "O72": [6.0, 9.29, 4.45], "O73": [4.32, 2.37, 2.73], "O74": [2.09, 2.12, 1.46], "O75": [2.94, 7.51, 8.95], "O76": [10.37, 10.71, 7.55], "O77": [4.47, 9.56, 9.96], "O78": [8.22, 9.8, 5.94], "O79": [1.95, 5.09, 8.53], "O80": [2.09, 2.92, 9.43], "O81": [8.64, 4.15, 1.52], "O82": [7.24, 10.61, 1.37], "O83": [10.53, 1.4, 5.81], "O84": [4.4, 3.42, 10.45], "O85": [9.08, 8.65, 3.85], "O86": [10.01, 7.87, 6.25], "O87": [4.07, 6.78, 6.61], "O88": [3.51, 4.82, 4.71], "O89": [7.44, 7.35, 5.41], "O90": [6.46, 2.4, 7.64], "O91": [2.37, 2.19, 4.96], "O92": [6.1, 0.36, 3.41], "O93": [8.39, 0.65, 7.43], "O94": [6.95, 4.0, 9.73], "O95": [1.82, 9.41, 7.62], "O96": [7.05, 7.41, 2.75], "O97": [10.97, 1.81, 3.29], "O98": [8.54, 2.11, 9.55], "Si99": [5.19, 6.17, 7.63], "Si100": [6.59, 0.62, 1.87], "Si101": [9.37, 5.23, 8.34], "Si102": [0.11, 6.65, 5.99], "Si103": [1.21, 1.78, 6.04], "Si104": [7.61, 3.11, 8.62], "Si105": [8.76, 8.36, 5.39], "Si106": [0.76, 2.8, 2.06], "Si107": [6.39, 7.7, 4.22], "Si108": [1.0, 10.53, 6.9], "Si109": [7.76, 3.45, 2.67], "Si110": [1.74, 6.44, 9.34], "Si111": [7.97, 9.81, 0.13], "Si112": [0.88, 10.13, 1.33], "O113": [3.3, 11.11, 1.55]}}, "gap_in_hse06_ev": 5.77, "gap_in_r2scan_ev": 4.63, "levels": [{"charges": "+1/0", "above_valence_edge_in_hse06_ev": 0.35, "below_conduction_edge_in_hse06_ev": 5.42, "above_valence_edge_in_r2scan_ev": -0.49}, {"charges": "0/−1", "above_valence_edge_in_hse06_ev": 2.73, "below_conduction_edge_in_hse06_ev": 3.04, "above_valence_edge_in_r2scan_ev": 1.7}, {"charges": "−1/−2", "above_valence_edge_in_hse06_ev": 2.29, "below_conduction_edge_in_hse06_ev": 3.48, "above_valence_edge_in_r2scan_ev": 1.53}, {"charges": "0/−2", "above_valence_edge_in_hse06_ev": 2.51, "below_conduction_edge_in_hse06_ev": 3.26, "above_valence_edge_in_r2scan_ev": 1.62}], "vertical_levels": [{"from_charge": "+1", "to_charge": "0", "above_valence_edge_in_hse06_ev": 3.73, "below_conduction_edge_in_hse06_ev": 2.04}, {"from_charge": "−1", "to_charge": "−2", "above_valence_edge_in_hse06_ev": 5.05, "below_conduction_edge_in_hse06_ev": 0.72}, {"from_charge": "−2", "to_charge": "−1", "above_valence_edge_in_hse06_ev": 0.62, "below_conduction_edge_in_hse06_ev": 5.15}], "u_by_charge_in_hse06_ev": {"0": 2.38, "−1": -0.44}, "states_in_hse06": [{"charge": "+1", "unpaired_electrons": 1, "carriers": "on or beside the defect", "lowest_of_the_charges_tried_at_fermi_levels": "below 0.35 eV", "formation_energy_in_hse06_ev": 1.16, "formation_energy_in_r2scan_ev": 1.83, "correction_included_in_hse06_ev": 0.35, "bonds_of_the_added_O": "O at 1.33 Å", "O_atoms_that_moved_over_1.2_angstrom_and_may_have_moved_the_defect": 1, "new_bonds_between_anions": ["O74–O113 at 1.33 Å"], "atoms_with_most_spin": [{"atom": "O113", "spin": 0.74}, {"atom": "O74", "spin": 0.2, "from_the_added_atom_angstrom": 1.3, "bonds": "O at 1.33, Si at 1.76, Al at 1.98 Å"}], "other_minima": [{"uncorrected_energy_over_this_in_hse06_ev": -0.22, "unpaired_electrons": 1, "carriers": "some trapped elsewhere in the film"}, {"uncorrected_energy_over_this_in_hse06_ev": 0.79, "unpaired_electrons": 3, "carriers": "some trapped elsewhere in the film"}], "unpaired_electrons_tried_in_either_method": [1, 3], "starts": {"HSE06": 3, "r²SCAN": 18}, "largest_force_ev_per_angstrom": 0.033, "relaxed_positions_of_atoms_that_moved_over_0.15_angstrom": {"Al14": [3.95, 2.05, 1.02], "Al25": [1.43, 1.36, 10.04], "O44": [0.71, 11.4, 0.48], "O48": [8.42, 3.13, 4.12], "O64": [1.67, 10.1, 2.7], "O74": [2.14, 2.23, 1.81], "O81": [8.79, 4.05, 1.6], "O97": [10.8, 1.94, 3.28], "Si106": [0.56, 2.94, 2.09], "O113": [2.26, 12.47, 2.46]}}, {"charge": "0", "unpaired_electrons": 0, "carriers": "on or beside the defect", "lowest_of_the_charges_tried_at_fermi_levels": "above 0.35 eV and below 2.51 eV", "formation_energy_in_hse06_ev": 1.51, "formation_energy_in_r2scan_ev": 1.33, "bonds_of_the_added_O": "O at 1.51, Al at 1.88, Al at 2.01 Å", "new_bonds_between_anions": ["O62–O113 at 1.51 Å"], "other_minima": [{"uncorrected_energy_over_this_in_hse06_ev": 0.32, "unpaired_electrons": 0}, {"uncorrected_energy_over_this_in_hse06_ev": 0.66, "unpaired_electrons": 0}, {"uncorrected_energy_over_this_in_hse06_ev": 0.95, "unpaired_electrons": 0}, {"uncorrected_energy_over_this_in_hse06_ev": 1.02, "unpaired_electrons": 2}], "unpaired_electrons_tried_in_either_method": [0, 2], "starts": {"HSE06": 5, "r²SCAN": 30}, "largest_force_ev_per_angstrom": 0.016, "relaxed_positions_of_atoms_that_moved_over_0.15_angstrom": {"Al25": [1.28, 1.54, 10.26], "Al28": [4.88, -0.17, 10.15], "O42": [5.59, 1.05, 0.72], "O50": [7.71, 1.91, 2.01], "O64": [1.59, 10.28, 2.74], "O80": [2.12, 2.76, 9.29], "O113": [3.32, 11.41, 0.92]}}, {"charge": "−1", "unpaired_electrons": 1, "carriers": "on or beside the defect", "formation_energy_in_hse06_ev": 4.24, "formation_energy_in_r2scan_ev": 3.04, "correction_included_in_hse06_ev": 0.2, "bonds_of_the_added_O": "Si at 1.79, Al at 1.85 Å", "O_atoms_that_moved_over_1.2_angstrom_and_may_have_moved_the_defect": 1, "atoms_with_most_spin": [{"atom": "O113", "spin": 0.63}, {"atom": "O42", "spin": 0.39, "from_the_added_atom_angstrom": 2.0, "bonds": "Si at 1.72, Al at 1.94, Al at 1.96 Å"}], "unpaired_electrons_tried_in_either_method": [1], "starts": {"HSE06": 2, "r²SCAN": 21}, "largest_force_ev_per_angstrom": 0.028, "relaxed_positions_of_atoms_that_moved_over_0.15_angstrom": {"Al28": [4.78, -0.13, 10.2], "O42": [5.62, 1.34, 0.56], "O50": [7.53, 1.86, 2.03], "O84": [4.31, 3.57, 10.47], "O113": [4.87, 11.07, 1.51]}}, {"charge": "−2", "unpaired_electrons": 0, "lowest_of_the_charges_tried_at_fermi_levels": "above 2.51 eV", "formation_energy_in_hse06_ev": 6.54, "formation_energy_in_r2scan_ev": 4.57, "correction_included_in_hse06_ev": 0.81, "bonds_of_the_added_O": "Al at 1.72, Al at 1.89, Al at 2.02 Å", "other_minima": [{"uncorrected_energy_over_this_in_hse06_ev": 0.48, "unpaired_electrons": 0}], "unpaired_electrons_tried_in_either_method": [0], "starts": {"HSE06": 2, "r²SCAN": 14}, "largest_force_ev_per_angstrom": 0.036, "relaxed_positions_of_atoms_that_moved_over_0.15_angstrom": {"Al4": [4.39, 0.65, 3.16], "Al25": [1.6, 1.42, 10.16], "Al26": [3.21, 3.45, 5.64], "Al28": [4.74, -0.06, 10.31], "O41": [3.64, 11.04, 4.45], "O42": [5.89, 1.09, 0.52], "O48": [8.72, 3.29, 4.06], "O50": [7.84, 1.91, 2.05], "O62": [3.43, 1.02, 9.91], "O64": [1.5, 10.24, 2.76], "O66": [5.02, 3.05, 5.11], "O82": [7.43, 10.58, 1.36], "O92": [6.2, 0.32, 3.22], "Si100": [6.86, 0.67, 1.72], "O113": [3.9, 11.45, 1.57]}}], "notes_on_the_results": {"warnings": ["HSE06 often shares a hole between two O in silica, as at five of our six sites of Al there, where spin resonance finds it on one."]}}